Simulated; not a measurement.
{"material": "amorphous Sr₀.₉Hf₀.₁O₁.₁ on Ge", "family": "amorphous insulators on silicon, germanium and other cubic channels", "design": {"channel": "Ge", "host": "Sr", "guest": "Hf", "share": 0.1, "nitrogen": 0}, "what": "band alignment of amorphous Sr₀.₉Hf₀.₁O₁.₁ and Ge(001), as the mean of 10 stacks", "method": "A stack is periodic, with two abrupt interfaces on Ge(001), and has no native oxide, interlayer or hydrogen. No fixed charge is added. The insulator has just enough extra anions to take the electrons of the faces' cut bonds. The insulator was melted and quenched between the faces by the learned potential PET-MAD, with every mass set to 25 u, under restraints that keep the channel whole, its back bonds free of anions, the anions apart and the film unpolarised. Then r²SCAN relaxed it for up to about eight steps at one k-point, with the channel's inner planes held, and lined up the two sides by the potentials at their atoms. The insulator's edges are medians over 5 cells of the glass alone, which PET-MAD quenched and r²SCAN relaxed. They are from PBE0 with 1/ε∞ of exact exchange, in one snapshot of PET-MAD's zero-point and 300 K vibrations. The channel's edges are HSE06's at r²SCAN's lattice, with the valence edge raised as spin–orbit coupling raises r²SCAN's. The code is our DFT code, but for the channel's lattice and spin–orbit shift and the glass's ε∞, which are VASP's. VASP is version 6.6.1, in our patched build r9 for the channel, and our patched build r10 for the permittivity. Stacks and cells of the glass are tested by their structures, with limits of our own, and those that fail are left out of the means. A stack fails if no chain of bonds leads through its insulator, if it holds a molecule of N₂, or if it partly crystallised. A cell of the glass fails for either of the last two reasons, and also counts as partly crystallised if neighbouring cations' bond-order vectors q₆ overlap by over 0.5 on average. One with a bond between two anions is also run in r²SCAN on 2×2×2 k-points, and fails unless it has a gap of at least 0.5 eV there. Any that fail several tests are counted under only one. The method's own check against measurements was made without these tests. PET-MAD gives forces in two ways, as the gradient of its energy and by a quicker direct prediction, which needn't agree with it. The glass alone was quenched with the gradient. The stacks, and the glasses in the method's own check against measurements, were quenched with the direct forces. On average, the middles of the stacks' films are 92% as dense as the glass. In 1 of the 10 stacks that count, the potential bends inside the channel as if that had lost electrons to the film. The optical permittivity is from r²SCAN in VASP.", "check_against_measurements": {"summary": "This method failed its check, against internal photoemission from one group on 12 channels and photoemission from seven groups on silicon. Between channels, a change in the insulator's conduction edge over the channel's valence edge was 0.68 eV off (root mean square), where 0.5 was allowed and predicting no change gives 0.70. A change of insulator was 0.69 eV off for electrons, against 0.64, and 0.87 for holes, against 0.92. Without silica, both were about twice as far off as predicting no change. Against internal photoemission, the conduction edges of insulators other than silica lay 0.5 eV too low on silicon, on average, and 0.5 eV too high on germanium. Barriers for holes were 0.7 eV too high on average, and Al₂O₃'s and HfO₂'s on silicon 0.9 to 2.3 eV too high. Nine of the alloy channels weren't compared, SiGe among them. The channel's gap, which the barrier for electrons subtracts, is unchecked, as are the density, the permittivity and the bonds.", "properties": {}}, "caveats": ["The potential feels no long-range field, and it sets where the ions near the interface end up, and so the interface's dipole. Melting eight pairs again in r²SCAN moved their mean barriers by up to 0.7 eV, and the standard errors leave that out.", "A stack has a gap if r²SCAN gives it over 0.3 eV at its one k-point. The others are averaged in, and the mean is unsound if they are the majority.", "By our own rule, a cell is partly crystallised if its cations' strongest Bragg peak is over half a perfect crystal's. Glassy ones have 0.15 to 0.4 of it, and some lie between.", "The hybrid's gaps of these glasses can miss those of real films by about 2 eV either way. Silica's is 9.9 eV against a measured 8.9 (Afanas'ev and Stesmans, 2000)."], "percent_of_stacks_with_a_gap": 90.0, "channel_gap_ev": 0.618, "values": {"electron_barrier_ev": 2.228, "hole_barrier_ev": 1.752, "insulator_gap_ev": 4.598, "density_g_cm3": 4.689, "optical_permittivity": 3.3}, "standard_errors_of_sampling": {"electron_barrier_ev": 0.131, "hole_barrier_ev": 0.104, "insulator_gap_ev": 0.096, "density_g_cm3": 0.024, "optical_permittivity": 0.011}, "standard_deviation_between_stacks_ev": 0.317, "with_the_glass_edges_from": {"r2scan": {"electron_barrier_ev": 1.591, "hole_barrier_ev": 0.502}, "hse06": {"electron_barrier_ev": 1.825, "hole_barrier_ev": 1.206}, "dielectric_dependent_pbe0_at_rest": {"electron_barrier_ev": 2.294, "hole_barrier_ev": 1.925}}, "tests_of_the_structures": {"stacks": {"calculated": 10, "passed": 10}, "cells_of_the_glass": {"calculated": 6, "passed": 5, "partly_crystallised": 1}}, "definitions": "The barrier for holes is the channel's valence edge less the insulator's, and that for electrons is the insulator's conduction edge less the channel's. By our own rule, the glass's valence edge passes over one filled level for every 20 anions, which in oxides usually puts it 0.2 to 0.7 eV under the highest, and with nitrogen can put it further. Its conduction edge passes over up to as many empty levels that are spread over fewer than ten atoms.", "run_times": ["r²SCAN and HSE06 on the channel's crystal in our DFT code (8 atoms): 44 s on 16 vCPUs (Intel Xeon).", "melt and quench of the insulator on the channel with PET-MAD, 10 runs (228 atoms): 1,097 to 1,557 s each on 16 vCPUs (AMD EPYC).", "r²SCAN relaxation of the stack in our DFT code, 10 runs (228 atoms): 439 to 788 s each on 16 vCPUs (AMD EPYC, Intel Xeon).", "melt, quench and vibrations of the glass with PET-MAD, on its energy's gradient, 6 runs (101 atoms): 2,494 to 2,676 s each on 4 vCPUs (AMD EPYC).", "r²SCAN relaxation of the glass in our DFT code, 6 runs (101 atoms): 129 to 634 s each on 16 vCPUs (AMD EPYC, Intel Xeon).", "levels of the glass in our DFT code, once with HSE06 and twice with dielectric-dependent PBE0, 6 runs (101 atoms): 382 to 730 s each on 16 vCPUs (AMD EPYC, Intel Xeon)."]}